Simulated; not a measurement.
{"formula": "BaPbSn2Te4", "space_group": "P2/m", "property": "Mössbauer parameters", "of": {"nucleus": "119Sn"}, "method": {"name": "r²SCAN+rVV10", "program": "dft", "known_error": "In our tests its isomer shifts missed 27 measured ones by 0.12 mm/s on average, and its splittings were typically a quarter off, and too large for tin(II)."}, "notes": ["The parameters are for atoms at rest. Velocities are for the γ ray of 23.87 keV. The splitting has the sign of eQVzz, for the excited level's tabulated quadrupole moment Q of −132 mb (Stone, IAEA, INDC(NDS)-0833, 2021). A site's number counts its element's sites in the structure's order.", "The isomer shift is against CaSnO₃ or SnO₂, from the density at the nucleus by a straight line that is fitted to the measured shifts of 27 sites. How well it ranks similar crystals hasn't been tested.", "Spin–orbit coupling is left out, which can move the gradients at and beside Pb, Sn and Te. In our tests it moved some heavy elements' by next to nothing, and Bi's in Bi₂Se₃ by over half.", "The remaining notes are on the crystal's structure and ground state.", "The ground state's two gaps alone don't show whether spin–orbit coupling has inverted the bands.", "Without spin–orbit coupling, the gap in r²SCAN+rVV10 of a compound of Pb, Bi or Po can be far wider than the real one, as it is in PbTe and Bi₂Te₃.", "With spin–orbit coupling a gap in r²SCAN+rVV10 is usually too narrow, unless the bands are inverted, so it needn't be nearer the real one than the gap without."], "values": {"sites": {"Sn1": {"isomer_shift_mm_per_s": 3.64, "quadrupole_splitting_mm_per_s": -0.13, "Vzz_1e21_V_per_m2": 1.45, "asymmetry": 0.65, "Vzz_axis": "at 49° to its shortest bond (to Te)"}, "Sn2": {"isomer_shift_mm_per_s": 3.79, "quadrupole_splitting_mm_per_s": -0.08, "Vzz_1e21_V_per_m2": 0.97, "asymmetry": 0.06, "Vzz_axis": "at 86° to its shortest bond (to Te)"}}, "mean_isomer_shift_mm_per_s": 3.71}, "structure": {"cell": {"a": 8.015, "b": 4.619, "c": 8.076, "beta": 109.22}, "sites": [["Ba", "1a", 0, 0, 0], ["Pb", "1e", 0.5, 0.5, 0], ["Sn", "1f", 0, 0.5, 0.5], ["Sn", "1g", 0.5, 0, 0.5], ["Te", "2m", 0.2536, 0, 0.7359], ["Te", "2n", 0.2642, 0.5, 0.2698]], "relaxed_in": "r²SCAN+rVV10", "starting_structure": "a calculated one from the Alexandria database"}, "ground_state": {"method": "r²SCAN+rVV10", "program": "dft", "energy_above_hull_meV_per_atom": 51, "magnetic_order": "none"}, "notes_on_the_results": {"notes": ["By Löwdin's projections, Sn1's valence shell holds 1.91 s and 1.85 p electrons, of which the p orbital along the axis of Vzz holds 0.60 electrons, and the two across it 0.62 each on average; Sn2's valence shell holds 1.92 s and 1.84 p electrons, of which the p orbital along the axis of Vzz holds 0.61 electrons, and the two across it 0.62 each on average. These counts move charge from anions to cations, so they compare only between sites with like neighbours, and to about 0.03 electron. In our tests an imbalance of under 0.2 electron followed the gradient poorly. In a few test crystals an s electron was worth about +3.6 mm/s of shift, and a p electron −0.4."]}, "run_times": {"this_property": ["r²SCAN+rVV10 single point with electric field gradients (8 atoms, 128 k-points): 38 s on 4 vCPUs (Intel Xeon).", "r²SCAN+rVV10 single point (8 atoms, 128 k-points): 54 s on 4 vCPUs (Intel Xeon).", "Together these used 6.1 vCPU-minutes."]}}